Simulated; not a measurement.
{"series": "Re through openings in monolayer 1T-ZrS₂", "what_changes": "the opening", "about": "These values are gathered from the members' own records, and the series may have further members that aren't given here. A pair of members is compared in the methods that have both. The methods disagree on it if two put it in opposite orders, each by more than any stated margin, and it's otherwise too close to tell if one is within that margin. Signs are counted likewise. A percentage is null where the mean size is within the margin. Agreement between methods doesn't show that they're right.", "quantities": [{"quantity": "the barrier for one neutral atom to pass through, from where it lands on the upper face (0 where it falls into the opening; a low one can hide a deep trap, as it leaves out the energy to get away), in eV", "methods_and_checks": ["Plane-wave PAW DFT in our DFT code, on a neutral, free-standing sheet. r²SCAN+rVV10 (in TaS₂ and NbS₂, rev-vdW-DF2) relaxed the minima and paths, which the learned potential PET-MAD-S 1.6 proposed, and the other functionals are single points at its structures. The barriers are unchecked, as we found no measured one for a metal's passage through a known opening. Against related measurements, mostly on supported sheets or bulk crystals, r²SCAN+rVV10 missed two of our marks. Taking a top under the free atom's energy plus 0.3 eV as passable, it gave 4 of 5 reported outcomes (3 of them inferred with DFT's help), but not the only one that was blocked, Au at bilayer silica. For K on graphene it gave a binding 46% (0.46 eV) stronger, and a height just over 7% lower, than those on graphite, against marks of 25% and 7%. It met our marks on 6 bond lengths in graphene's holes (1.2% off on average; 4 are EXAFS fits of N-doped carbon powders) and on adatoms' sites and magnetism (5 of 6 right, but not Co's site). The search can miss a lower path or minimum. A second one, with other random starts and twice the effort, moved 5 of 58 random cases' barriers by over 0.1 eV: one down by 0.4 eV (53%), and four up by 8 to 14%. Another learned potential led DFT to a barrier over 0.1 eV lower in 2 of 27 (by 4 to 5%), and to such a deeper minimum in 1 of 28 (by 7% of its binding). Cells about twice as large moved 10 barriers by 0.05 eV on average (1.5% of their mean, but 45% of the smallest), and their binding energies by up to 7%, though the cases that depend most on the k-mesh weren't among them. In 4 cases VASP, on the same structures, differed by up to 0.02 eV in the barrier (at most 8%) and up to 0.13 eV in the binding energy (29% of that one)."], "members": [{"member": "no defect", "note": "The finer k-mesh moved r²SCAN+rVV10's binding energy from 4.65 to 4.38 eV, so it probably depends on the cell's size too.", "r²SCAN+rVV10": 1.77, "HSE06+rVV10": 1.77, "rev-vdW-DF2": 1.57, "RPBE": 1.51}, {"member": "one S vacancy in the upper face", "note": "A trap lies on the path, out of which the atom has to climb about 1.9 eV in r²SCAN+rVV10, more than the barrier from above.", "r²SCAN+rVV10": 1.3, "HSE06+rVV10": 1.28, "rev-vdW-DF2": 1.15, "RPBE": 1.3}]}, {"quantity": "the atom's binding energy in the deepest minimum that was found at the opening with the sheet's atoms in their places, from the free atom (positive where it binds), in eV", "methods_and_checks": ["Plane-wave PAW DFT in our DFT code, on a neutral, free-standing sheet. r²SCAN+rVV10 (in TaS₂ and NbS₂, rev-vdW-DF2) relaxed the minima and paths, which the learned potential PET-MAD-S 1.6 proposed, and the other functionals are single points at its structures. The barriers are unchecked, as we found no measured one for a metal's passage through a known opening. Against related measurements, mostly on supported sheets or bulk crystals, r²SCAN+rVV10 missed two of our marks. Taking a top under the free atom's energy plus 0.3 eV as passable, it gave 4 of 5 reported outcomes (3 of them inferred with DFT's help), but not the only one that was blocked, Au at bilayer silica. For K on graphene it gave a binding 46% (0.46 eV) stronger, and a height just over 7% lower, than those on graphite, against marks of 25% and 7%. It met our marks on 6 bond lengths in graphene's holes (1.2% off on average; 4 are EXAFS fits of N-doped carbon powders) and on adatoms' sites and magnetism (5 of 6 right, but not Co's site). The search can miss a lower path or minimum. A second one, with other random starts and twice the effort, moved 5 of 58 random cases' barriers by over 0.1 eV: one down by 0.4 eV (53%), and four up by 8 to 14%. Another learned potential led DFT to a barrier over 0.1 eV lower in 2 of 27 (by 4 to 5%), and to such a deeper minimum in 1 of 28 (by 7% of its binding). Cells about twice as large moved 10 barriers by 0.05 eV on average (1.5% of their mean, but 45% of the smallest), and their binding energies by up to 7%, though the cases that depend most on the k-mesh weren't among them. In 4 cases VASP, on the same structures, differed by up to 0.02 eV in the barrier (at most 8%) and up to 0.13 eV in the binding energy (29% of that one)."], "members": [{"member": "no defect", "note": "The finer k-mesh moved r²SCAN+rVV10's binding energy from 4.65 to 4.38 eV, so it probably depends on the cell's size too.", "r²SCAN+rVV10": 4.38, "HSE06+rVV10": 4.14, "rev-vdW-DF2": 4.84, "RPBE": 3.95}, {"member": "one S vacancy in the upper face", "r²SCAN+rVV10": 5.21, "HSE06+rVV10": 5.04, "rev-vdW-DF2": 5.29, "RPBE": 4.37}]}]}